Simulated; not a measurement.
{"formula": "MnPaBr6", "space_group": "R-3", "property": "magnetic ground state among collinear orders", "method": {"name": "r²SCAN+U+rVV10 (U = 1.7 eV on Mn)", "program": "dft", "known_error": "On oxides and halides with a U in our tests, it told rightly whether a magnet has a net moment or is an antiferromagnet in 158 of 184, missed measured ordered moments by 0.3 μB on average, and gave an order to 10 of 11 that really have none."}, "notes": ["The moments are spins alone, and a site's is that within a sphere whose radius is about 0.4 of its atom's shortest bond.", "The values with spin–orbit coupling rest on a further run, with no atom moved and the spins started along c. All the others leave it out.", "Few compounds of Pa have been made, so a missing competing phase is likelier than usual.", "A partly filled 5f shell has several states in r²SCAN, and a calculation can end in one that is up to 0.1 eV per atom above the lowest, with another gap and another ranking of the magnetic orders.", "The moments on protactinium are the spins alone, without the orbital moment, which opposes the spin and is usually as large or larger. The real moments on protactinium, and their order, may be quite different, or they may vanish.", "r²SCAN puts the filled 5f levels of protactinium too high and the empty ones too low, so the real gap may be much wider than r²SCAN's, as it was by 1.5 to 2 eV in our tests of three dioxides.", "With spin–orbit coupling a gap in r²SCAN+U+rVV10 is usually too narrow, so it needn't be nearer the real one than the gap without."], "caution": "Some of these results are doubtful; see the notes after them.", "values": {"magnetic_order": "ferromagnetic", "kind_of_order_is_decided_in_this_method": true, "net_moment_μB_per_formula_unit": 6.0, "magnetisation_T": 0.28, "site_moments_μB": {"Mn": 4.55, "Pa": 1.01}, "with_spin_orbit": {"sizes_of_spin_moments_μB": {"Mn": 4.55, "Pa": 0.94}, "net_spin_moment_μB_per_formula_unit": 5.93}, "without_it_on_the_same_k_points": {"sizes_of_spin_moments_μB": {"Mn": 4.55, "Pa": 1.01}, "net_spin_moment_μB_per_formula_unit": 6.0}, "list_of_orders": [{"order": "parallel spins", "energy_meV_per_magnetic_atom": 0}, {"order": "spins opposed in 1/4 of the Mn–Pa pairs at 5.00 Å and 1/3 of the Mn–Mn pairs at 6.74 Å", "energy_meV_per_magnetic_atom": 3.2}, {"order": "spins opposed in 1/3 of the Mn–Pa pairs at 5.00 Å and 2/3 of the Mn–Mn pairs at 6.74 Å", "energy_meV_per_magnetic_atom": 4.2}, {"order": "Mn opposed to Pa (spins opposed in all of the Mn–Pa pairs at 5.00 Å and none of the Mn–Mn pairs at 6.74 Å)", "energy_meV_per_magnetic_atom": 12.7}]}, "structure": {"cell": {"a": 6.743, "c": 18.872}, "sites": [["Mn", "3a", 0, 0, 0], ["Pa", "3b", 0, 0, 0.5], ["Br", "18f", 0.0082, 0.3358, 0.7477]], "relaxed_in": "r²SCAN+U+rVV10 (U = 1.7 eV on Mn)", "starting_structure": "a calculated one from the Alexandria database"}, "ground_state": {"method": "r²SCAN+U+rVV10", "program": "dft", "energy_above_hull_meV_per_atom": 36}, "notes_on_the_results": {"notes": ["By their coarse meshes of k-points, the list's energies can be several meV off.", "This is the lowest state found from eight collinear starts. The list's distances and energies, per Mn or Pa atom, are from rougher runs with fewer k-points, on the structure relaxed from parallel spins. With the full k-points, and relaxed only where that promised a gain, the best other state of short period (spins opposed in 1/3 of the Mn–Pa pairs at 5.00 Å and 2/3 of Mn–Mn at 6.74 Å) lies 4.2 meV per Mn or Pa atom higher. An order that turns over less often, as with two layers up and two down, or unevenly, as with one spin in four, lies closer to parallel spins, at +3.2 meV per Mn or Pa atom in the rougher runs, but isn't counted as the best other state. The list leaves out further states, from +5.8 up."]}}